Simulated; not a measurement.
{"kind": "the pinning of a ferroelectric domain wall by a point defect", "material": "Hf₀.₅Zr₀.₅O₂ (ordered, in planes that alternate along c)", "phase": "the polar orthorhombic phase (Pca2₁), with its long axis a, its polar and spacer layers of oxygen stacked along b, and its polar axis c. Its non-polar parent is taken as the cubic fluorite", "condition": "on its own relaxed lattice", "wall": "180° wall on (010), with the tetragonal pattern kept and the polar layers in register", "domains": "B is A under the operation (−a,b,−c) about a cation's site of the cubic fluorite. The tetragonal pattern is the oxygen columns' alternating shift along a.", "route": "As the wall moves, each oxygen stays within its own tetrahedron of cations.", "defect": "a vacancy of O, with a charge of +2", "site": "at (0.25, 0.25, 0.25) of the non-polar parent's cell. The oxygen's site has 4 cation neighbours in A and 4 in B", "method": "Plane-wave PAW DFT at 0 K, with no applied field and no zero-point energy, in our DFT code, whose builds are named with the runs below. The main method is r²SCAN+rVV10, on whose forces the structures were relaxed. The periodic cell has 216 sites and two walls, and is 45 Å long. Its vectors are held at the clean cell's, midway through a step. The defect repeats every 7.3 Å along the wall, one to 53 Å², and every energy is for that area. A uniform background balances its charge, with no correction. Its images make a charged sheet, whose field can attract a wall that is more polarisable than a domain. One wall was put at 4 places, 5.0 Å apart. At each, the defect began on its own site, wherever the switching had carried that, and its diffusion wasn't searched. Deep in a domain the defect lies 15.1 Å or more from either wall. Each time DFT relaxed it, the learned potential PET-MAD then relaxed 11 shaken copies, and DFT tried the lowest other forms that it found, and those from the wall's other places, if any. PET-MAD also relaxed up to 17 starts each time with one nearby oxygen moved by about 1 Å. DFT tried up to three low forms from those, and any like forms from the other places, short of a hop, which lowered none of the structures. A wall's stated distance leaves out any slide or lean of under a fifth of a step. At its lowest place, the host's moves and any empty site count from a clean cell whose wall lies only about there, which can shift them by 0.1 Å or more. A climbing elastic band joins each place to the next. It began on the clean wall's path, and on another too where PET-MAD found a lower one from other orders of the moving rows. The values in r²SCAN, PBEsol, LDA and HSE06 are single points on the main method's structures, stretched to each one's own lattice, which tend to agree better than separate relaxations would. At this wall the LDA can favour the form halfway through a step, where it usually has no point. So its barriers, which count from a band's ends, can lie far under its highest climbs, as they did by 21 to 69% in three alloys that are rich in Zr. Our DFT code's energies are on a shifted 2×2×1 k-mesh, at a cutoff of 540 eV (510 in HSE06). Its search for lower electronic states was on for each of those points, which were closed shells, without spin.", "numerical_checks": "For 55 cases in AlN, GaN and ZnO, a cell of 1.5 or 2 times the area, with longer columns, changed 54 bindings by 0.012 eV on average (7% of their mean size, and 0.15 eV at most, though some under 0.04 eV rose by half or more), and one by 0.22 eV, or 46% (GaN's N vacancy with a charge of +3, which took another form in the wider cell). But the barrier through the defect, less the clean wall's, fell in 46 of the 47 that have one, on average by about 100% of its mean size, and in nine enough to change its sign. For three defects in PbTiO₃, at 2.25 times the area, those two changes were 27% and 87%. For six at HfO₂'s Pbca wall, at twice the area, they were 7% and 104%, and for a charged vacancy the second changed sign. At another of HfO₂'s (010) walls three bindings fell by 8 to 38%, most for a charged vacancy that had held the wall partway through a step. So barriers, and such bindings, hold only for the cell that is named. Other walls of fluorites, and the niobates, hadn't been compared so. In 16 cases VASP's bindings on the same structures differed by 4% on average. Three times as many shaken copies changed none of 15 defects in AlN, HfO₂ and PbTiO₃ by over 1 meV, but shakes can miss a lower form altogether. Only fluorites can have had such starts, and the method says if they did. ", "series": ["The 180° wall on (010), with the tetragonal pattern kept and the polar layers in register, moving so that each oxygen stays within its own tetrahedron of cations, in Hf₀.₅Zr₀.₅O₂ (ordered, in planes that alternate along c), on its own relaxed lattice, with a defect at (0.25, 0.25, 0.25) of the non-polar parent's cell, in a supercell of 216 sites, changing the defect", "The 180° wall on (010), with the tetragonal pattern kept and the polar layers in register, moving so that each oxygen stays within its own tetrahedron of cations, in Hf₀.₅Zr₀.₅O₂ (ordered, in planes that alternate along c), with a vacancy of O, with a charge of +2, at (0.25, 0.25, 0.25) of the non-polar parent's cell, changing the biaxial strain", "The 180° wall on (010), with the tetragonal pattern kept and the polar layers in register, moving so that each oxygen stays within its own tetrahedron of cations, with a vacancy of O, with a charge of +2, at (0.25, 0.25, 0.25) of the non-polar parent's cell, in a supercell of 216 sites, changing the crystal"], "lab_check": "No measured wall energy, barrier or binding energy was found for HfO₂ or ZrO₂, so these values are unchecked. Of the first twelve 180° walls calculated in Hf₀.₅Zr₀.₅O₂, the main method's lowest is the one that is locally Pbca, which is the one that has been imaged (PMC8814215). That is a weak test, since earlier calculations agree. A preprint's line scans find more La at two of HfO₂'s walls than in the domains (arXiv:2603.15041), and our mark, set beforehand, was that La paired with a vacancy binds by over 0.05 eV at more than half of the walls. It does so at four of the six that were calculated, one of them by only 0.07 eV, and the other two give no binding, since the vacancy hops. That too is weak, as it tests only a sign, and our rule for telling a hop was settled after those runs.", "doubts": ["Some of these results are doubtful; see the notes after them."], "frame": "The wall lies in the xy plane, with the domain A above it and B below, and a step moves it upwards, so that B grows. From the non-polar parent, A's cations are shifted against its anions towards +x, and B's towards −x, and at a 90° wall both towards +z as well. A row is a line of atoms along x.", "meanings": "The binding energy is how far the lowest of the wall's places lies below the defect deep in the domain that it prefers. It's about zero or negative for a defect that repels the wall. It's counted from the named site, and another may be far lower even in a domain. The highest climb is the largest rise from any place to a later one as the wall passes, where steps beyond those calculated are taken to have the clean barrier.", "binding_energy_eV": {"r²SCAN+rVV10": 0.773, "r²SCAN": 0.694, "PBEsol": 0.737, "LDA": 0.856, "HSE06": 0.687}, "energy_deep_in_B_less_that_deep_in_A_eV": {"r²SCAN+rVV10": -0.071, "r²SCAN": -0.073, "PBEsol": -0.065, "LDA": -0.077, "HSE06": -0.052}, "clean_wall's_barrier_eV": {"r²SCAN+rVV10": 0.141, "r²SCAN": 0.158, "PBEsol": 0.127, "LDA": 0.08, "HSE06": 0.145}, "highest_climb_to_pass_the_defect_upwards_and_downwards_eV": {"r²SCAN+rVV10": [0.914, 0.985], "r²SCAN": [0.851, 0.925], "PBEsol": [0.863, 0.929], "LDA": [0.936, 1.012], "HSE06": [0.832, 0.884]}, "as_the_wall_passes": {"energies_eV": {"r²SCAN+rVV10": [0.0, -0.794, -0.771, -0.844, -0.071], "r²SCAN": [0.0, -0.709, -0.703, -0.767, -0.073], "PBEsol": [0.0, -0.761, -0.735, -0.802, -0.065], "LDA": [0.0, -0.891, -0.847, -0.933, -0.077], "HSE06": [0.0, -0.712, -0.689, -0.739, -0.052]}}, "in_r²SCAN+rVV10": {"clean_wall_energy_mJ_per_m2": 368, "single_domain": {"lattice_Å": {"a": 5.251, "b": 5.039, "c": 5.063}, "change_of_polarisation_as_the_wall_passes_by_Berry_phases_µC_per_cm2": 107.8}, "deep_in_A": {"a vacancy of O": {"distances_of_the_nearest_counter_ions_from_the_empty_site_Å": [2.1, 2.35, 2.47, 2.62]}, "furthest_move_of_a_host_atom": "Hf, by 0.48 Å"}, "deep_in_B": {"a vacancy of O": {"distances_of_the_nearest_counter_ions_from_the_empty_site_Å": [2.09, 2.35, 2.49, 2.63]}, "furthest_move_of_a_host_atom": "O, by 0.48 Å"}, "at_the_lowest_of_the_wall's_places": {"a vacancy of O": {"distances_of_the_nearest_counter_ions_from_the_empty_site_Å": [2.13, 2.35, 2.53, 2.57]}, "furthest_move_of_a_host_atom": "O, by 0.47 Å"}}, "from_the_last_filled_level_to_the_first_empty_one_on_the_k-mesh_deep_in_A_deep_in_B_and_at_the_lowest_place_eV": {"about": "The charged sheet bends the bands across this cell, which can narrow these by 1 eV or more, and in a squat cell its images can widen them. So they're neither the crystal's gap nor a lone defect's level.", "r²SCAN+rVV10": [3.01, 3.03, 3.09], "HSE06": [3.97, 4.0, 4.06], "with_the_walls_and_no_defect": {"r²SCAN+rVV10": 4.5, "HSE06": 5.62}}, "structure_in_r²SCAN+rVV10": {"about": "The atoms within 3.9 Å of the defect at the lowest of the wall's places, in Å from it.", "atoms": ["Hf -1.239 -1.178 -1.266", "O -2.076 0.466 -0.127", "O 0.114 0.456 2.197", "Zr 1.297 -1.220 1.539", "O 2.364 0.437 0.119", "O 0.033 2.489 0.123", "Hf -1.367 1.599 1.412", "O 0.011 -2.543 0.168", "Zr 1.437 1.744 -1.234", "O 0.255 0.709 -2.513", "O 0.559 -1.783 -2.078", "O -2.512 -2.089 0.113", "O 2.595 -2.157 0.195", "O -0.196 -2.164 2.619", "O -2.188 -0.229 -2.745", "O -2.527 -0.072 2.557", "O 2.537 -0.097 2.727", "O -2.056 2.410 -2.216"]}, "notes_on_the_results": {"doubts": ["From 3 of its places all or part of the flat wall leant or moved, as it relaxed or in the search for lower forms."]}, "run_times": ["r²SCAN+rVV10 relaxation of the unit cell in our DFT code, with starts or steps proposed by the learned potential PET-MAD, and its Berry phases (12 atoms): 55 s on 8 vCPUs (AMD EPYC).", "r²SCAN+rVV10 relaxations and elastic bands of a clean wall in our DFT code, with starts or steps proposed by the learned potential PET-MAD (108 atoms): 3,581 s on 8 vCPUs (AMD EPYC).", "r²SCAN+rVV10 single points in our DFT code, with a search for lower electronic states (108 atoms): 784 s on 8 vCPUs (AMD EPYC).", "r²SCAN+rVV10 relaxations and elastic bands of the clean wall in the defect's cell, in our DFT code, with starts or steps proposed by the learned potential PET-MAD (216 atoms): 1,965 s on 32 vCPUs (AMD EPYC).", "r²SCAN+rVV10 relaxations of the defect with the wall at one place, in our DFT code, with starts or steps proposed by the learned potential PET-MAD, 6 runs (215 atoms): 591 to 946 s each on 16 vCPUs (AMD EPYC).", "r²SCAN+rVV10 relaxations in our DFT code, where the defect's forms at the wall's places differed, from each other's (215 atoms): 1,323 s on 16 vCPUs (AMD EPYC).", "a search by the learned potential PET-MAD for forms of the defect with one anion moved far, and r²SCAN+rVV10 relaxations in our DFT code of any low ones, 6 runs: 184 to 394 s each on 16 vCPUs (AMD EPYC, Intel Xeon).", "r²SCAN+rVV10 elastic bands of one step of the wall, in our DFT code, with starts or steps proposed by the learned potential PET-MAD (215 atoms): 1,984 s on 16 vCPUs (AMD EPYC).", "r²SCAN+rVV10 single points in our DFT code, with a search for lower electronic states, 2 runs (215 to 216 atoms): 1,004 to 1,022 s each on 16 vCPUs (AMD EPYC).", "r²SCAN relaxation of the unit cell in our DFT code, with starts or steps proposed by the learned potential PET-MAD, and its Berry phases (12 atoms): 61 s on 8 vCPUs (AMD EPYC).", "r²SCAN single points in our DFT code, with a search for lower electronic states, 2 runs (215 to 216 atoms): 949 to 987 s each on 16 vCPUs (AMD EPYC).", "PBEsol relaxation of the unit cell in our DFT code, with starts or steps proposed by the learned potential PET-MAD, and its Berry phases (12 atoms): 62 s on 8 vCPUs (AMD EPYC).", "PBEsol single points in our DFT code, with a search for lower electronic states, 2 runs (215 to 216 atoms): 208 to 329 s each on 16 vCPUs (AMD EPYC, Intel Xeon).", "LDA relaxation of the unit cell in our DFT code, with starts or steps proposed by the learned potential PET-MAD, and its Berry phases (12 atoms): 55 s on 8 vCPUs (AMD EPYC).", "LDA single points in our DFT code, with a search for lower electronic states, 2 runs (215 to 216 atoms): 235 to 239 s each on 16 vCPUs (AMD EPYC).", "HSE06 relaxation of the unit cell in our DFT code, with starts or steps proposed by the learned potential PET-MAD (12 atoms): 60 s on 8 vCPUs (AMD EPYC).", "HSE06 single points in our DFT code, with a search for lower electronic states, 2 runs (215 to 216 atoms): 131 to 147 s each on one H200."]}